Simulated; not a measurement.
{"formula": "Sr2YTaO6", "space_group": "P2_1/c", "property": "relaxed structure and ground state", "method": {"name": "r²SCAN", "program": "dft", "spin_orbit_shift_from": {"band gap": "r²SCAN+SOC", "formation energy": "r²SCAN+SOC"}, "in_general": "The crystal is relaxed with density functional theory in a plane-wave PAW code, using r²SCAN, a meta-GGA functional, with spin. DFT starts from a learned potential's guess (PET-MAD or PET-OMat) where that lies near the starting structure, and from the starting structure too where the guess goes far. A few collinear magnetic orders are tried wherever a moment survives, and the relaxation keeps the starting symmetry unless such an order lowers it. All this is at 0 K, for perfectly ordered crystals, without zero-point energy, spin–orbit coupling, a Hubbard U or long-range dispersion forces."}, "values": {"volume_Å3_per_atom": 14.09, "density_g_per_cm3": 6.38, "formation_energy_eV_per_atom": -3.47, "cohesive_energy_eV_per_atom": 6.74, "band_gap_eV": 4.43, "least_direct_gap_eV": 4.46, "formation_energy_with_spin_orbit_eV_per_atom": -3.469, "band_gap_with_spin_orbit_eV": 4.38, "magnetic_order": "none"}, "structure": {"cell": {"a": 5.808, "b": 5.883, "c": 10.069, "beta": 125.03}, "sites": [["Sr", "4e", 0.258, 0.0362, 0.7497], ["Y", "2a", 0, 0, 0], ["Ta", "2d", 0.5, 0, 0.5], ["O", "4e", 0.1848, 0.0237, 0.2655], ["O", "4e", 0.2678, 0.6973, 0.041], ["O", "4e", 0.3502, 0.226, 0.0447]], "relaxed_in": "r²SCAN", "starting_structure": "a measured one from the Crystallography Open Database", "before_relaxation": {"space_group": "P2_1/c", "cell": {"a": 5.812, "b": 5.859, "c": 10.075, "beta": 125.08}, "sites": [["Sr", "4e", 0.2557, 0.0295, 0.7497], ["Y", "2a", 0, 0, 0], ["Ta", "2d", 0.5, 0, 0.5], ["O", "4e", 0.1883, 0.0196, 0.2635], ["O", "4e", 0.2658, 0.6984, 0.0384], ["O", "4e", 0.3441, 0.2259, 0.041]]}}, "measured": ["Measured at 293 K: a = 5.812 Å, b = 5.859 Å, c = 10.075 Å and β = 125.08° (Howard et al., Acta Crystallographica B, 2005; COD 2100266). The relaxed volume is 0.3% larger. In the measured cell, the relaxed fractional coordinates put every atom within 0.05 Å of its measured place."], "notes_on_the_results": {"notes": ["Relaxed Sr₂YTaO₆: space group P2_1/c, 20 atoms in the primitive cell, 14.09 Å³ per atom, 6.38 g/cm³", "Neighbours: Sr has 8 O at 2.51 to 2.92 Å [2 more O at 3.34 to 3.35 Å]. Y has 6 O (4 at 2.24 and 2 at 2.25 Å) [YO₆ octahedron]. Ta has 6 O (2 at 1.99 and 4 at 2.00 Å) [TaO₆ octahedron]. O1 has 1 Ta at 2.00 Å, 1 Y at 2.24 Å and 2 Sr at 2.51 and 2.64 Å. O2 has 1 Ta at 1.99 Å, 1 Y at 2.24 Å and 3 Sr (1 at 2.54, 1 at 2.80 and 1 at 2.92 Å). O3 has 1 Ta at 2.00 Å, 1 Y at 2.25 Å and 3 Sr (1 at 2.54, 1 at 2.79 and 1 at 2.92 Å). The shortest Sr–Y distance is 3.42 Å and Sr–Ta 3.42 Å.", "Formation energy: −3.470 eV per atom, from fcc Sr (space group Fm-3m, ferromagnetic in r²SCAN, unlike the real metal; the moments lower it by about 8 meV per atom), hcp Y (space group P6_3/mmc, ferromagnetic in r²SCAN, unlike the real metal; the moments lower it by about 40 meV per atom), bcc Ta (space group Im-3m) and O₂ molecules.", "Magnetism: no moments survive from a start with parallel spins.", "Band gap (r²SCAN): 4.43 eV, indirect, from a point near k = (0.16, 0, 0) to Γ. At their nearest, the two edges' k-points lie 0.21 Å⁻¹ apart. The least direct gap is 4.46 eV, at Γ. Here k is in the reciprocal axes of the conventional cell.", "Band gap in r²SCAN, with spin–orbit coupling: 4.38 eV, against 4.43 eV without it. With it the least direct gap is 4.42 eV.", "In r²SCAN the coupling raises the formation energy by 0.001 eV per atom, to −3.469."]}, "run_times": {"this_calculation": ["r²SCAN single point, 2 runs (20 atoms): 20 s (24 k-points) and 23 s (36 k-points, spin-polarised) on 4 vCPUs (Intel Xeon).", "r²SCAN single point (20 atoms, 150 k-points): 7 s on 16 vCPUs (AMD EPYC).", "r²SCAN relaxation (20 atoms, 36 k-points, 4 steps): 6 s on 16 vCPUs (AMD EPYC).", "r²SCAN single point with band energies, 2 runs (20 atoms, 36 k-points): 7 s (bands at 50 k-points) and 9 s (bands at 96 k-points) on 16 vCPUs (AMD EPYC).", "r²SCAN single point with band energies (20 atoms, 36 k-points, bands at 10 k-points): 15 s on 4 vCPUs (Intel Xeon).", "r²SCAN+SOC single point with band energies (20 atoms, 24 k-points, bands at 15 k-points): 21 s on 16 vCPUs (AMD EPYC).", "Together these used 17 vCPU-minutes."]}}